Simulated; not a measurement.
{"formula": "Cs2Np2(PO4)F7", "space_group": "P2_1/c", "property": "relaxed structure and formation energy", "method": {"name": "r²SCAN+U (U = 1 eV on Np)", "program": "dft", "known_error": "On 18 oxides and halides of Np and Pu in our tests, each left out of the fit of its elements' energies, it missed measured formation enthalpies by 0.04 eV per atom on average, but, partly against estimated enthalpies, it put some halides 0.05 to 0.27 too low."}, "notes": ["A learned potential took the relaxation's first steps, and DFT finished it. No distortion of lower symmetry was looked for, except any that an order of spins or orbitals brings, so the crystal may be unstable against one.", "The values with spin–orbit coupling rest on a further run, with no atom moved and the spins started along c. All the others leave it out.", "The hull is built from a list of measured and predicted phases of these elements, in the same method. Most of those were relaxed by a learned potential and then loosely by DFT, which in a few left the potential's cell as it was.", "The energies of the metals with a U, and of O₂, F₂ and Cl₂, each have a shift that is fitted to measured formation enthalpies.", "In our tests on halides, partly against estimated enthalpies, the method favoured trivalent Np too much, by up to 0.25 eV per atom, which bears on the energy above the hull.", "A label such as Cs1 counts that element's sites, in the structure's order.", "The formation energy is relative to bcc Cs, Np's fitted energy, black P (measured enthalpies usually start from red P or else from white P, which lies higher), O₂'s fitted energy and F₂'s fitted energy.", "Our list of phases has no other structure of this formula, so none was compared.", "The moments on neptunium are the spins alone, without the orbital moment, which opposes the spin and is usually as large or larger. The real moments on neptunium, and their order, may be quite different, or they may vanish.", "Neptunium has no stable isotope, so this crystal is radioactive.", "The formation energy isn't corrected for spin–orbit coupling.", "In our tests on NpO₂ and PuO₂, the gap in r²SCAN+U was 0.9 to 1.4 eV too narrow (against the measured gaps in McCleskey et al., J. Appl. Phys. 113, 013515, 2013).", "r²SCAN+U can choose the wrong magnetic order, or give one to a crystal that really has none."], "caution": "Some of these results are doubtful; see the notes after them.", "values": {"formation_energy_eV_per_atom": -3.453, "energy_above_hull_meV_per_atom": 0, "band_gap_eV": 1.91, "gap_is_direct": true, "least_direct_gap_eV": 1.91, "density_g_per_cm3": 6.1, "volume_Å3_per_atom": 16.47, "magnetic_order": "ferromagnetic", "kind_of_order_is_decided_in_this_method": false, "net_moment_μB_per_formula_unit": 6.0, "band_gap_with_spin_orbit_eV": 1.83, "dimensions_of_bonding": 3, "is_polar": false, "nearest_neighbours_Å": {"P–O": 1.54, "Np–F": 2.16, "Cs–F": 2.84}, "neighbours": {"Cs1": "7 F at 2.85 to 3.49 Å and 3 O (1 at 3.05, 1 at 3.11 and 1 at 3.48 Å) [1 more F at 3.62 Å]", "Cs2": "7 F (1 at 2.84 and 6 at 3.20 to 3.57 Å) and 2 O at 3.02 and 3.15 Å [2 more O at 3.54 to 3.61 Å]", "Np1": "6 F at 2.16 to 2.39 Å and 2 O at 2.29 and 2.33 Å [NpF₆O₂ triangular dodecahedron]", "Np2": "7 F at 2.23 to 2.47 Å and 2 O at 2.27 and 2.31 Å", "P": "4 O at 1.54 Å", "O1": "1 P at 1.54 Å, 1 Np at 2.33 Å and 2 Cs at 3.11 and 3.48 Å", "O2, O3 and O4": "1 P at 1.54 Å, 1 Np at 2.27 to 2.31 Å and 1 Cs at 3.02 to 3.15 Å", "F1, F5, F6 and F7": "2 Np at 2.23 to 2.47 Å (113 to 114° apart) and 2 Cs at 3.12 to 3.47 Å", "F2": "1 Np at 2.16 Å and 2 Cs at 2.84 and 2.85 Å", "F3": "2 Np at 2.31 and 2.44 Å (112° apart) and 2 Cs at 2.87 and 3.32 Å", "F4": "2 Np at 2.30 and 2.43 Å (153° apart) and 2 Cs at 3.49 and 3.57 Å"}, "shortest_distances_of_other_pairs_Å": {"Cs–P": 3.75, "Np–Np": 3.93, "Cs–Cs": 3.95}, "lowest_mixture_of_other_formulas": [{"formula": "Cs2NpF6", "space_group": "P-3m1", "share_of_atoms": 0.562, "formation_energy_eV_per_atom": -3.6, "structure_is_from": "OQMD"}, {"formula": "Np(PO4)F", "space_group": "Pnma", "share_of_atoms": 0.438, "formation_energy_eV_per_atom": -3.204, "structure_is_from": "the Materials Project"}], "energy_above_that_mixture_meV_per_atom": -26}, "structure": {"cell": {"a": 8.894, "b": 16.352, "c": 7.825, "beta": 112.15}, "sites": [["Cs", "4e", 0.0283, 0.1687, 0.4102], ["Cs", "4e", 0.3528, 0.0066, 0.7385], ["Np", "4e", 0.1463, 0.5797, 0.6714], ["Np", "4e", 0.456, 0.7402, 0.9911], ["P", "4e", 0.2734, 0.1267, 0.1218], ["O", "4e", 0.0953, 0.1464, 1.002], ["O", "4e", 0.2933, 0.0346, 0.1659], ["O", "4e", 0.3262, 0.1728, 0.3075], ["O", "4e", 0.3808, 0.1511, 0.015], ["F", "4e", 0.0493, 0.5263, 0.3749], ["F", "4e", 0.0988, 0.5496, 0.9146], ["F", "4e", 0.1729, 0.7049, 0.8159], ["F", "4e", 0.2849, 0.6491, 0.5209], ["F", "4e", 0.3467, 0.6944, 0.1993], ["F", "4e", 0.3943, 0.6005, 0.9111], ["F", "4e", 0.4303, 0.1952, 0.7018]], "relaxed_in": "r²SCAN+U (U = 1 eV on Np)", "before_relaxation": {"source": "a calculated one from the Materials Project", "space_group": "P2_1/c", "cell": {"a": 8.999, "b": 16.509, "c": 7.9, "beta": 112.5}, "sites": [["Cs", "4e", 0.0279, 0.1702, 0.4131], ["Cs", "4e", 0.3531, 0.0068, 0.7355], ["Np", "4e", 0.1486, 0.5797, 0.6699], ["Np", "4e", 0.4576, 0.7395, 0.9946], ["P", "4e", 0.2717, 0.1269, 0.1174], ["O", "4e", 0.0929, 0.1456, 0.9968], ["O", "4e", 0.2933, 0.0348, 0.1612], ["O", "4e", 0.3242, 0.1729, 0.3037], ["O", "4e", 0.3777, 0.1529, 0.0113], ["F", "4e", 0.0465, 0.5275, 0.3748], ["F", "4e", 0.0989, 0.5512, 0.911], ["F", "4e", 0.1758, 0.7044, 0.8136], ["F", "4e", 0.2826, 0.6481, 0.5215], ["F", "4e", 0.3488, 0.6935, 0.1992], ["F", "4e", 0.3948, 0.5987, 0.9112], ["F", "4e", 0.433, 0.1952, 0.701]]}}, "notes_on_the_results": {"notes": ["Another state ties with parallel spins, which are shown by convention.", "The lowest orders that were compared lie within 1 meV per magnetic atom of each other, so in this method the crystal would order only below about 10 K, if at all, unless other pairs of spins couple more strongly.", "Through its 2 O and 6 F, Np1 shares edges with 2 Np, and corners with 1 Np and 2 P. Through its 2 O and 7 F, Np2 shares edges with 3 Np, and corners with 1 Np and 2 P. Through its 4 O, P shares corners with 4 Np. That count leaves out Cs.", "The relaxed crystal is itself among the listed phases, one from the Materials Project, and the Materials Project or the COD lists a sample in its space group.", "The magnetic order is undecided, since the lowest states are too close to rank with confidence.", "The gap depends on the order: in r²SCAN+U and on the same k-points, another state, with opposed spins and no net moment, has a gap that is 0.14 eV wider.", "Occupations of the f shells' natural orbitals, out of 1 for each spin, with U = 1 eV on Np: Np1, majority 1.00, 0.99 × 2, 0.09 × 2, 0.06, 0.05 and minority 0.07 × 2, 0.05, 0.04 × 2, 0.03, 0.02; Np2, majority 1.00, 0.99 × 2, 0.09, 0.08, 0.07, 0.05 and minority 0.07, 0.06, 0.05 × 2, 0.04, 0.03, 0.02. These 5f orbitals are found without spin–orbit coupling, which would mix them, so the real states are combinations of them.", "The electrons with a U may settle in several states, and this is the lowest that a search found in this cell.", "The band gap is direct, at Γ. Both edges of the gap belong to the majority spin. The conduction bands are as low at the zone-boundary point k = (0.5, 0, 0), to within 0.01 eV. Here k is in the reciprocal axes of the conventional cell."]}, "run_times": {"relaxation_and_ground_state": ["The learned potential PET-OMat, first guess at the structure, which DFT may not use (64 atoms): 12 s on 4 vCPUs (AMD EPYC).", "r²SCAN+U single point, 59 runs: from 61 s (64 atoms, 6 k-points, spin-polarised, light settings) to 25 min (64 atoms, 40 k-points, spin-polarised) on 16 vCPUs (AMD EPYC), summing to 6.6 h.", "r²SCAN+U single point (128 atoms, 6 k-points, spin-polarised, light settings): 11 min on 32 vCPUs (AMD EPYC).", "r²SCAN+U search for the lowest filling of the orbitals, 2 runs (64 atoms, 4 k-points, spin-polarised, light settings): 1.8 to 16 min each on 16 vCPUs (AMD EPYC).", "r²SCAN+U relaxation (64 atoms, 12 k-points, spin-polarised, 11 steps): 25 min on 16 vCPUs (AMD EPYC).", "r²SCAN+U single point, with its SCF unconverged (128 atoms, 6 k-points, spin-polarised, light settings): 9.3 min on 16 vCPUs (AMD EPYC).", "r²SCAN+U single point with band energies, 3 runs (64 atoms, spin-polarised): from 3.8 min (8 k-points, bands at 19 k-points) to 11 min (40 k-points, bands at 42 k-points) on 16 vCPUs (AMD EPYC), summing to 25 min.", "r²SCAN+U+SOC single point with band energies (64 atoms, 8 k-points, bands at 19 k-points): 36 min on 32 vCPUs (Intel Xeon).", "Together these used 151 vCPU-hours."]}}